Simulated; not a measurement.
{"formula": "NbRu", "space_group": "P4/mmm", "property": "a calculation that gave no result", "of": {"calculation": "magnetocrystalline anisotropy", "settings": {"functional": "r2SCAN", "self-consistent": false}}, "method": {"name": "magnetocrystalline anisotropy, for the crystal as relaxed in r²SCAN", "program": "dft"}, "caution": "The crystal's structure or ground state is in some doubt; see the notes after the results.", "structure": {"cell": {"a": 3.22, "c": 3.05}, "sites": [["Nb", "1a", 0, 0, 0], ["Ru", "1d", 0.5, 0.5, 0.5]], "relaxed_in": "r²SCAN", "starting_structure": "a calculated one from the Materials Project"}, "ground_state": {"method": "r²SCAN", "program": "dft", "energy_above_hull_meV_per_atom": 94, "magnetic_order": "ferromagnetic"}, "notes_on_the_results": {"notes": ["The anisotropy is not settled, since the spins' response to spin–orbit coupling could not be solved.", "The remaining notes are on the crystal's structure and ground state.", "The crystal's relaxation began in space group Pm-3m with 2 atoms in the primitive cell, and didn't keep that symmetry.", "The crystal lies 94 meV per atom above another structure of this formula, one built by analogy with a form of Nb₅VRu₆, in space group Immm.", "DFT often gives a metal weak moments that the real one lacks, so this one's may not be real.", "The ground state leaves out spin–orbit coupling, which is strong on Ru, and can change or remove the moments, and with them the order and any gap."]}, "run_times": {"this_calculation": ["r²SCAN single point with force-theorem magnetic anisotropy, stopped by an error (8 atoms, 288 k-points, spin-polarised): 14 s on 16 vCPUs (AMD EPYC)."]}}